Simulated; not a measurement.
{"guest": "Sb", "face": "C49-TiSi₂(021)", "about": "Sb in place of Ti, from the face inwards. That bears on whether it gathers at the face of a growing film of TiSi2, or is buried in it. The face was cut from the crystal with a = 3.54, b = 13.59, c = 3.57 Å, with Si outermost. By rev-vdW-DF2's static energies this ending would take up more Si even at the film's Si-poor limit, so the real face would probably be partly covered.", "method": "Plane-wave PAW DFT in VASP 6.6.1, with its usual datasets at 450 eV. rev-vdW-DF2 made the structures, from the proposals of the learned potential PET-MAD. RPBE, BEEF-vdW and r²SCAN+rVV10 are single points on those, with all lengths scaled to each one's own lattice. The face is an ideal one, in a small cell with no other defect, and energies are electronic unless they say otherwise. The slab is Ti24Si48, 11.8 Å thick with its lowest 24 atoms held, in a cell of 0.81 nm² by 25.3 Å. Its k-mesh is 2×2 shifted for structures and 4×4 shifted for energies, which are extrapolated from a Gaussian smearing of 0.2 eV, and have a dipole correction. The slab's runs have no spin, and each state was tested for a magnet from one start in rev-vdW-DF2. Against rev-vdW-DF2's, lengths are +0.8% in RPBE, -0.1% in BEEF-vdW, -0.4% in r²SCAN+rVV10. The guest is counted from SbH3 less 3/2 H2, in the gas, and the atom that it replaces from solid Ti, which needn't be in equilibrium with this compound.", "search": "One Ti atom was replaced in each of 4 of its planes. At each site, PET-MAD relaxed 32 starts up to 1.5 Å off the site, and DFT the lowest one or two that stayed within 2.4 Å of it and left the other atoms on theirs. Any structure in which whole planes of the film had slid was set aside, even if lower, since these values are for the unfaulted film. The guest may be lower between the atoms, on top of the face, or where a neighbour has filled the site, none of which is sought here, and nor is any barrier.", "known_errors": ["Our check against measurements, mostly quoted ones, had only lone atoms in pure metals, with no halogen and only two on a lattice site. It added the interstitials' zero-point energies. For the deepest H's energy against the enthalpy of solution in the bulk, in 14 cases (H), rev-vdW-DF2 was off by a mean 0.11 eV (24% of their mean size), and by 21% in the changes between them, which met our mark. The first figure is 42% in RPBE, 52% in BEEF-vdW and 23% in r²SCAN+rVV10. For the face's state against the deepest, beside the enthalpy of segregation, in 15 cases (C, S, Si and H), rev-vdW-DF2 was off by a mean 0.29 eV (23% of their mean size), and by 56% in the changes between them, which missed our mark. The first figure is 25% in RPBE, 25% in BEEF-vdW and 30% in r²SCAN+rVV10. Those on a lattice site were off by 0.70 eV (50%) and 0.75 eV (79%), against measurements that we had marked beforehand as weak.", "In random samples, the differences between a case's states and tops moved by a mean 0.01 eV (1% of their mean size) and at most 0.10 eV, in 174 cases, with two more k-points each way in rev-vdW-DF2. Lone atoms' formation energies then moved by a mean 0.01 eV (1% of their mean size) and at most 0.14 eV, in 171 cases. The Bader charges' grid wasn't tested.", "Our DFT code, a second code with its own datasets, differed on the energies between states and tops by a mean 0.02 eV (1% of their mean size) and at most 0.14 eV, in 122 cases, and in r²SCAN+rVV10 by a mean 0.02 eV (1% of their mean size) and at most 0.15 eV, in 122 cases. It didn't repeat the formation energies.", "On lattice sites, a larger slab moved those differences in rev-vdW-DF2 by a mean 0.11 eV (13% of their mean size) and at most 0.53 eV, in 18 cases, and the formation energies by a mean 0.09 eV (5% of their mean size) and at most 0.59 eV, in 20 cases.", "Between the atoms, a larger slab moved those differences in rev-vdW-DF2 by a mean 0.08 eV (4% of their mean size) and at most 0.37 eV, in 9 cases, and the formation energies by a mean 0.05 eV (4% of their mean size) and at most 0.20 eV, in 9 cases.", "With three times the starts, on the same potential, 1 of 119 states and 1 of 15 tops were new or over 0.05 eV lower."], "sites": [{"site_under_the_outermost_atoms_Å": 1.0, "the_guest_lies": "beside or over the vacancy, rather than in it", "formation_energy_eV": {"rev-vdW-DF2": 0.85, "RPBE": 1.23, "BEEF-vdW": 0.97, "r²SCAN+rVV10": 1.14, "range": "0.38 eV, 36% of their mean size", "signs": "agree"}, "energy_over_that_at_4.5_Å_eV": {"rev-vdW-DF2": -3.22, "RPBE": -3.2, "BEEF-vdW": -3.41, "r²SCAN+rVV10": -3.55, "range": "0.35 eV, 10% of their mean size", "signs": "agree"}, "in_rev-vdW-DF2": {"move_off_the_site_Å": 2.07, "height_over_the_clean_face's_outermost_atoms_Å": 1.02, "nearest_neighbours_Å": {"Si": [2.68, 2.68, 2.74]}, "bader_charge_e": 0.16, "largest_move_of_a_film_atom_Å": 0.23, "it_and_its_neighbours_Å": "Sb 0.00 0.00 1.02; Si 2.43 0.47 -0.01; Si 0.42 -2.44 -0.01; Si -1.91 1.32 -0.44"}}, {"site_under_the_outermost_atoms_Å": 1.3, "the_guest_lies": "beside or over the vacancy, rather than in it", "formation_energy_eV": {"rev-vdW-DF2": 0.8, "RPBE": 1.17, "BEEF-vdW": 0.97, "r²SCAN+rVV10": 1.07, "range": "0.37 eV, 37% of their mean size", "signs": "agree"}, "energy_over_that_at_4.5_Å_eV": {"rev-vdW-DF2": -3.26, "RPBE": -3.26, "BEEF-vdW": -3.41, "r²SCAN+rVV10": -3.61, "range": "0.35 eV, 10% of their mean size", "signs": "agree"}, "in_rev-vdW-DF2": {"move_off_the_site_Å": 2.18, "height_over_the_clean_face's_outermost_atoms_Å": 0.88, "nearest_neighbours_Å": {"Si": [2.65, 2.65, 2.93, 2.93]}, "bader_charge_e": 0.12, "largest_move_of_a_film_atom_Å": 0.26, "it_and_its_neighbours_Å": "Sb 0.00 0.00 0.88; Si -2.42 -0.76 0.10; Si -0.15 2.53 0.10; Si 0.50 -2.59 -0.38; Si 2.60 0.45 -0.38"}}, {"site_under_the_outermost_atoms_Å": 4.2, "the_guest_lies": "in the site", "formation_energy_eV": {"rev-vdW-DF2": 4.31, "RPBE": 4.65, "BEEF-vdW": 4.56, "r²SCAN+rVV10": 4.99, "range": "0.68 eV, 15% of their mean size", "signs": "agree"}, "energy_over_that_at_4.5_Å_eV": {"rev-vdW-DF2": 0.25, "RPBE": 0.22, "BEEF-vdW": 0.18, "r²SCAN+rVV10": 0.31, "range": "0.13 eV, 54% of their mean size", "signs": "agree"}, "in_rev-vdW-DF2": {"move_off_the_site_Å": 0.43, "height_over_the_clean_face's_outermost_atoms_Å": -3.83, "nearest_neighbours_Å": {"Si": [2.61, 2.61, 2.63, 2.79, 2.79, 2.85, 2.85, 2.96, 3.13, 3.13], "Ti": [3.08]}, "bader_charge_e": 0.2, "largest_move_of_a_film_atom_Å": 0.32, "it_and_its_neighbours_Å": "Sb 0.00 0.00 -3.83; Si -0.97 -1.68 -2.09; Si 1.23 1.51 -2.09; Si -2.13 1.48 -3.39; Si -2.39 -0.62 -5.13; Si -0.26 2.46 -5.13; Si 0.37 -2.37 -5.38; Si 2.35 0.50 -5.38; Si -0.54 0.38 -6.71; Ti -1.09 0.76 -1.05; Si 0.97 -2.85 -2.97; Si 3.01 0.11 -2.97"}}, {"site_under_the_outermost_atoms_Å": 4.5, "the_guest_lies": "in the site", "formation_energy_eV": {"rev-vdW-DF2": 4.07, "RPBE": 4.43, "BEEF-vdW": 4.38, "r²SCAN+rVV10": 4.68, "range": "0.61 eV, 14% of their mean size", "signs": "agree"}, "in_rev-vdW-DF2": {"move_off_the_site_Å": 0.77, "height_over_the_clean_face's_outermost_atoms_Å": -3.71, "nearest_neighbours_Å": {"Si": [2.6, 2.6, 2.63, 2.63, 2.82, 2.85, 3.09, 3.09], "Ti": [3.1]}, "bader_charge_e": 0.11, "largest_move_of_a_film_atom_Å": 0.88, "it_and_its_neighbours_Å": "Sb 0.00 0.00 -3.71; Si -0.27 2.52 -3.09; Si -2.45 -0.64 -3.09; Si 0.31 -2.60 -3.40; Si 2.54 0.63 -3.40; Si 0.51 -0.35 -0.96; Si 2.02 -1.40 -5.14; Si 1.09 1.33 -6.28; Si -0.86 -1.48 -6.28; Ti -1.60 1.11 -1.30"}}], "doubts": ["Some of these results are doubtful; see the notes after them."], "notes_on_the_results": {"doubts": ["The state at 1.0 Å isn't the lowest that was found. A structure with the guest over 2.4 Å from the site lies 0.29 eV lower, in rev-vdW-DF2 on the structures' mesh, and such structures weren't sought for themselves.", "The state at 4.5 Å isn't the lowest that was found. A structure with one of the film's atoms moved by over 1.5 Å lies 1.17 eV lower, in rev-vdW-DF2 on the structures' mesh, and such structures weren't sought for themselves."]}, "run_times": ["rev-vdW-DF2 single points on a crystal at several volumes in VASP, 2 runs (2 to 6 atoms): 539 to 1,139 s each on 16 vCPUs (AMD EPYC).", "RPBE single points on a crystal at several volumes in VASP, 2 runs (2 to 6 atoms): 63 to 303 s each on 16 vCPUs (AMD EPYC, Intel Xeon).", "BEEF-vdW single points on a crystal at several volumes in VASP, 2 runs (2 to 6 atoms): 542 to 1,017 s each on 16 vCPUs (AMD EPYC).", "r²SCAN+rVV10 single points on a crystal at several volumes in VASP, 2 runs (2 to 6 atoms): 160 to 1,072 s each on 16 vCPUs (AMD EPYC).", "a search with the learned potential PET-MAD, 5 runs (72 atoms): 45 to 91 s each on 16 vCPUs (AMD EPYC).", "rev-vdW-DF2 relaxation of a slab in VASP, with the learned potential PET-MAD choosing the steps, 8 runs (72 atoms): 470 to 1,274 s each on 16 vCPUs (AMD EPYC, Intel Xeon).", "rev-vdW-DF2 single point on a slab in VASP, with Bader's charges by critic2, 5 runs (72 atoms): 848 to 1,370 s each on 16 vCPUs (AMD EPYC, Intel Xeon).", "RPBE, BEEF-vdW and r²SCAN+rVV10 single points on a slab in VASP, 5 runs (72 atoms): 4,184 to 7,098 s each on 16 vCPUs (AMD EPYC, Intel Xeon).", "rev-vdW-DF2 test for spin in VASP, 5 runs (72 atoms): 875 to 5,002 s each on 16 vCPUs (AMD EPYC, Intel Xeon).", "rev-vdW-DF2 relaxation of a molecule, and its single points in four functionals, in VASP, 2 runs (2 to 4 atoms): 132 to 213 s each on 16 vCPUs (AMD EPYC)."]}